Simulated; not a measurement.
{"formula": "PdAl", "space_group": "P2_13", "property": "vacancy", "of": {"defect": "Al vacancy", "charge": 0}, "method": {"name": "r²SCAN supercell, relaxed in a fixed cell", "program": "our DFT code", "known_error": "In 25 pure metals the vacancy's energy was 0.3 eV from the measured one on average and up to 1.1 eV off; no alloy or metallic compound was checked, and of magnetic compounds only two oxides, whose O vacancies were 0.3 and 0.9 eV too high."}, "notes": ["It is in a supercell of 64 atoms that repeats every 9.7 Å.", "In the compound the chemical potential of Al is at most its element's, and wherever it is lower, the vacancy costs less by as much."], "caution": "The crystal's structure or ground state is in some doubt; see the notes after the results.", "structure": {"cell": {"a": 4.865}, "sites": [["Pd", "4a", 0.1023, 0.1023, 0.1023], ["Al", "4a", 0.4056, 0.4056, 0.4056]], "relaxed_in": "r²SCAN", "starting_structure": "a calculated one from the Materials Project"}, "values": {"formation_energy_with_its_atom_put_in_its_element_eV": 2.82, "the_same_with_no_atom_moved_eV": 2.89, "element_as": "fcc Al (space group Fm-3m)", "change_of_net_moment_muB": 0.0}, "ground_state": {"method": "r²SCAN", "program": "our DFT code", "energy_above_hull_meV_per_atom": 0, "magnetic_order": "none"}, "notes_on_the_results": {"notes": ["Relaxing moves the nearest atoms: 7 Pd by 0.01 Å inwards on average; 6 Al by 0.04 Å inwards on average.", "A learned potential (PET-OMat) gave DFT its first guess, and found no other low minimum by pushing the atoms around this vacancy.", "The remaining notes are on the crystal's structure and ground state.", "Only estimates put some other structures of this formula higher, so one may still be lower. They rest partly on a stored DFT result in VASP's r²SCAN+rVV10, shifted by a fit to the scale of our DFT code's r²SCAN, and partly on a structure that a learned potential relaxed, and DFT didn't."]}, "run_times": {"this_property": ["The learned potential PET-OMat, relaxations of a supercell with a vacancy (63 atoms, 1 defect position): 23 s on 16 vCPUs (AMD EPYC).", "Our DFT code, r²SCAN relaxation in a fixed cell, 2 runs (3×3×3 k-mesh): 3.0 min (64 atoms, 4 steps) and 3.5 min (63 atoms, 3 steps) on 16 vCPUs.", "Our DFT code, r²SCAN single point, 4 runs (63 atoms): from 18 s (3×3×3 k-mesh) to 3.1 min (3×3×3 k-mesh, spin-polarised) on 16 vCPUs, summing to 8.8 min.", "Our DFT code, r²SCAN single point, 2 runs (8 atoms): 6 s (6×6×6 k-mesh) and 24 s (2,000 k-points) on 4 vCPUs (Intel Xeon).", "Together these used 4.2 vCPU-hours.", "Its runs, timed or not, include those on the perfect crystal, but not any shared ones behind its element's energy."]}}